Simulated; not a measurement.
{"fragment": "Zn(C2H5)2", "formula": "ZnC4H10", "face": "Ir(111)", "about": "Part of a network of reactions for the thermal atomic layer deposition of Ir on itself. The slab was cut from the crystal at rev-vdW-DF2's lattice (a = 3.859 Å), and is 11.1 Å thick, with its lowest 67% of atoms held. In rev-vdW-DF2's tests of this slab with Cl, CO and an adatom, a finer k-mesh than the energies' moved an energy of adsorption by up to 0.02 eV (1.0%), a wider cell (where the site was the same) by 0.05 eV (2.3%), and more held layers by 0.06 eV (2.9%), where the percentages are of those energies' mean size.", "method": "Plane-wave PAW DFT. rev-vdW-DF2 made the structures and vibrations, from starts that learned potentials proposed, and r²SCAN+rVV10, optB88-vdW and RPBE are single points on those structures. optB88-vdW is close kin to rev-vdW-DF2, so their agreement shows little, and RPBE has no dispersion, so it binds large fragments too weakly. A star marks what is adsorbed. Each fragment is alone in its cell on a clean face, where a film that grows is crowded and rough. Energies are electronic, with no zero-point energy unless they say so. The slab is Ir96, with its lowest 64 atoms held, in a cell of 1.03 nm² by 30 Å, with a dipole correction. Its k-mesh is 2×2 shifted for structures and 3×3 shifted for energies, which are extrapolated from a Gaussian smearing of 0.2 eV. Each energy had a search for lower electronic states. rev-vdW-DF2's also tested for a magnet, and the other methods have spin only where it found one. Free molecules and solids were relaxed in rev-vdW-DF2 too, in cells and meshes of their own, and each method has one cutoff for them and the slab. Atoms count as bonded within 1.22 times the sum of their covalent radii plus 0.1 Å, and hollows of different stacking aren't told apart. Wavenumbers are with the slab held still, so by the reduced mass the stretch of a bond to one of its atoms is too low, by up to about half where that atom is much the lighter.", "search": "The learned potential PET-MAD relaxed 112 starts, which were made by bringing the free molecule down onto the face, and as that could put its centre on the slab, 72 more that were docked. It then tried 96 changes to the lowest. Another learned potential relaxed 144 more starts. DFT relaxed 4 of the proposed structures.", "known_errors": ["Against 9 binding energies of H, O and small molecules on Ru, Rh and Ir, derived from measurements, the mean absolute error was 0.33 eV (29% of the mean size) in rev-vdW-DF2, 0.49 (43%) in r²SCAN+rVV10, 0.33 (29%) in optB88-vdW and 0.29 (25%) in RPBE. In rev-vdW-DF2, all of them were too strong. RPBE's error is mostly that of NH₃ and two alkanes, which it binds too weakly or not at all. In rev-vdW-DF2, 7 differences between them of over 0.2 eV (0.61 on average) were 25% off, and 100% had the right sign. So rev-vdW-DF2 missed our pass mark (0.2 eV and 25%, with differences under 50% off and 85% right in sign). Trends between faces are barely tested. No measured case had a halogen, a precursor or a large ligand, or was on Mo or a compound.", "In all 26 whole reactions that were checked against tabulated enthalpies (of metal halides, carbonyls and RuO₄), all four methods put the way from the gaseous precursor to the film too far uphill, by a mean 1.6 to 1.9 eV a molecule (47% to 57% of the mean size). Their spread doesn't show this error, and how it's shared among the steps is unknown.", "A random 75 early fragments were searched again, about three times as hard and from another seed. In rev-vdW-DF2 that found a state over 0.1 eV lower (3% of a mean formation energy) in 6 of them, by at most 0.8 eV. The larger ones among them had had about 50 to 65 starts on PET-MAD, where later ones have 112."], "first_starts_that_became_something_else_on_PET-MAD": {"Zn(C2H5)* + C2H5*": 100}, "adsorption_energy_eV": {"reaction": "Zn(C2H5)2(g) → Zn(C2H5)2*", "rev-vdW-DF2": -1.87, "r²SCAN+rVV10": -2.52, "optB88-vdW": -1.81, "RPBE": -0.04, "range": "2.48 eV, 159% of their mean size (0.71 eV without RPBE)", "signs": "agree"}, "formation_energy_eV": {"reaction": "Zn(solid) + 4 CH4(g) → Zn(C2H5)2* + 3 H2(g)", "rev-vdW-DF2": 1.87, "r²SCAN+rVV10": 1.7, "optB88-vdW": 1.9, "RPBE": 3.73, "range": "2.03 eV, 88% of their mean size (0.20 eV without RPBE)", "signs": "agree"}, "desorption": {"about": "Whole, by detailed balance with an ideal gas, assuming that every collision sticks with no barrier, on 15 sites a nm². It may react sooner. The adsorbate's atoms vibrate harmonically on a rigid slab, with imaginary modes and those under 50 cm⁻¹ raised to that, which understates the entropy of what is loosely bound.", "°C": [200, 300, 400], "rev-vdW-DF2_zero_point_change_on_adsorbing_eV": -0.03, "free_energy_of_adsorption_at_10_Pa_eV": {"rev-vdW-DF2": [-0.47, -0.18, 0.11], "r²SCAN+rVV10": [-1.12, -0.83, -0.54], "optB88-vdW": [-0.41, -0.12, 0.17]}, "log10_rate_constant_per_s": {"rev-vdW-DF2": [-1.2, 2.2, 4.6], "r²SCAN+rVV10": [-8.1, -3.5, -0.3], "optB88-vdW": [-0.5, 2.8, 5.1], "range": [7.6, 6.3, 5.4]}, "unbound_at_this_structure_or_too_weakly_bound_for_a_rate_in": ["RPBE"]}, "in_rev-vdW-DF2": {"bonded": "Zn to 3 Ir; C to 1 Ir (×2)", "bonds_to_the_slab_Å": {"Zn1–Ir(s)": [2.39, 2.6, 2.6], "C2–Ir(s)": [2.2], "C9–Ir(s)": [2.21]}, "own_bonds_Å": {"Zn1–C2": 2.36, "Zn1–H3": 1.91, "C2–H3": 1.14, "C2–C5": 1.52, "Zn1–C9": 2.35, "C9–C12": 1.52}, "bader_charge_e": 0.27, "bader_charges_e": {"Zn1": 0.65, "C2": -0.18, "C5": 0.02, "C9": -0.18, "C12": 0.02}, "work_function_eV": {"clean": 5.75, "with_it": 4.45}, "d_band_centre_of_the_bonded_atoms_when_clean_eV": -2.13, "largest_move_of_a_slab_atom_Å": 0.22, "wavenumbers_cm-1": "77 77 96 107 114 120 169 211 232 241 247 267 274 403 406 607 617 888 894 951 956 999 1000 1156 1161 1191 1203 1349 1350 1392 1394 1408 1412 1416 1423 2484 2597 2854 2870 2907 2919 2926 2933 2978 2981", "poses_and_their_eV_above_it_on_the_structures_mesh": [["Zn to 3 Ir; C to 1 Ir (×2)", 0.0], ["Zn to 2 Ir", 0.33], ["Zn to 2 Ir", 0.5]], "structure_Å": "Zn1 0.00 0.00 2.00; C2 2.12 -0.98 2.34; H3 1.24 -0.97 3.07; H4 2.34 -2.06 2.39; C5 3.23 -0.17 2.99; H6 3.09 0.92 2.87; H7 4.20 -0.41 2.51; H8 3.32 -0.40 4.07; C9 0.42 2.28 2.36; H10 1.33 2.89 2.42; H11 0.70 1.45 3.09; C12 -0.77 3.01 2.98; H13 -0.94 3.97 2.46; H14 -1.71 2.44 2.90; H15 -0.58 3.24 4.04; Ir(s) -1.14 -0.65 0.00; Ir(s) 1.76 -0.65 0.19; Ir(s) 0.31 1.84 0.20"}, "doubts": ["Some of these results are doubtful; see the notes after them."], "notes_on_the_results": {"doubts": ["In DFT 1 of its 4 starts didn't stay whole, and the lowest of those became Zn(C2H5)* + C2H5*, so this minimum may be a high and short-lived one, whose energy is no guide to how strongly the face binds it."]}, "run_times": ["a search for a fragment's poses with the learned potential PET-MAD (111 atoms): 2,425 s on 16 vCPUs (Intel Xeon).", "relaxations with a learned potential, and not DFT (111 atoms): 34 s on one shared H100.", "rev-vdW-DF2 relaxation of a slab, 5 runs (96 to 111 atoms): 58 to 2,156 s each on 16 vCPUs (AMD EPYC, Intel Xeon).", "rev-vdW-DF2 single point on a slab, with a search for lower electronic states, 3 runs (96 to 111 atoms): 37 to 745 s each on 16 vCPUs (AMD EPYC, Intel Xeon).", "r²SCAN+rVV10 single point on a slab, with a search for lower electronic states, 2 runs (96 to 111 atoms): 276 to 1,117 s each on 16 vCPUs (AMD EPYC, Intel Xeon).", "optB88-vdW single point on a slab, with a search for lower electronic states, 2 runs (96 to 111 atoms): 70 to 85 s each on 16 vCPUs (AMD EPYC).", "RPBE single point on a slab, with a search for lower electronic states, 2 runs (96 to 111 atoms): 52 to 61 s each on 16 vCPUs (AMD EPYC).", "rev-vdW-DF2 force constants of an adsorbate by finite differences in the DFT code, 3 runs (111 atoms): 688 to 3,716 s each on 16 vCPUs (AMD EPYC, Intel Xeon)."]}